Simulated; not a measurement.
{"formula": "Tl3Mn2HfSe6", "space_group": "C2/m", "property": "orbital make-up of the electronic states", "method": {"name": "r²SCAN+rVV10, with Löwdin's projections of the states", "program": "our DFT code", "known_error": "In our tests on 61 crystals, our DFT code and VASP agreed within 0.05 eV on a centre and 1 point on a share nine times in ten, but another choice of orbitals often changes a share by 10 to 60% of itself, and typically moves a centre by 0.1 eV, or by 0.3 for an early metal's d and 0.7 for a metal's p."}, "notes": ["Our DFT code projects the states on free atoms' orbitals, made orthogonal by Löwdin's method, and our own script averages over energy, so counts and shares are approximate.", "A shell's centre is the mean energy of the middle 80% of its filled states, over all its element's atoms, and its marks are the means around their 10% and 90% points. Its count includes its share of the bonds, so a formally empty shell has one too.", "Energies are from the Fermi level, and states are counted down to −12 eV, or −17 for Tl 6s, Tl 6p, Hf 5d and Se 4p. A shell may have gaps between its marks, so its centre is a mean and needn't be a level. Weight in a distant band can pull a mark far out, and the centre too.", "Densities of states are of both spins, and are converged to about 5%, except beside narrow peaks and in dips. Those at the Fermi level are averaged over about 0.1 eV, so beside a steep edge they take in its tail.", "The rest of the states lies in shells that aren't named, such as most elements' outer s, or in no orbital, as between the atoms. Most metals' empty p shells aren't projected on, so their neighbours' counts and shares take in part of that weight.", "These states are calculated without spin–orbit coupling, which would split Hf 5d, Se 4p and Tl 6p.", "The remaining notes are on the crystal's structure and ground state.", "Without a U, r²SCAN+rVV10 can turn an insulating sulfide or selenide with moments into a metal, as r²SCAN did GaV₄S₈ in our tests, though most such metals had no gap in HSE06 either.", "r²SCAN+rVV10 can give a metal moments that are too large, or that the real one lacks, and can choose the wrong order."], "structure": {"cell": {"a": 6.73, "b": 11.673, "c": 7.846, "beta": 106.51}, "sites": [["Tl", "2a", 0, 0, 0], ["Tl", "4g", 0, 0.3356, 0], ["Mn", "4h", 0, 0.167, 0.5], ["Hf", "2d", 0, 0.5, 0.5], ["Se", "4i", 0.2314, 0, 0.6945], ["Se", "8j", 0.2315, 0.3333, 0.6946]], "relaxed_in": "r²SCAN+rVV10", "starting_structure": "a calculated one from the Alexandria database"}, "values": {"filled_shells": {"Tl 6s": {"electrons_per_atom": 1.8, "centre_eV": -4.94, "lower_mark_eV": -6.8, "upper_mark_eV": -1.4}, "Tl 6p": {"electrons_per_atom": 1.0, "centre_eV": null, "lower_mark_eV": null, "upper_mark_eV": -1.2}, "Mn 3d": {"electrons_per_atom": 5.3, "centre_eV": -3.21, "lower_mark_eV": -4.2, "upper_mark_eV": -1.4}, "Hf 5d": {"electrons_per_atom": 2.6, "centre_eV": null, "lower_mark_eV": null, "upper_mark_eV": -1.4}, "Se 4p": {"electrons_per_atom": 4.7, "centre_eV": -2.85, "lower_mark_eV": -5.1, "upper_mark_eV": -0.9}}, "states_at_the_fermi_level_per_eV_per_atom": 0.32, "mean_states_per_eV_per_atom_in_ranges_from_the_fermi_level": {"−1.5 to 0 eV": 0.43, "−0.3 to 0 eV": 0.39, "0 to 0.3 eV": 0.24, "0 to 1.5 eV": 0.098}, "shares_at_the_fermi_level_percent": {"Se 4p": 64, "Mn 3d": 18, "Tl 6s": 7, "Tl 6p": 5, "Hf 5d": 4, "the rest": 3}, "states_at_the_fermi_level_per_eV_per_atom_of_its_element": {"Tl 6s": 0.095, "Tl 6p": 0.058, "Mn 3d": 0.34, "Hf 5d": 0.15, "Se 4p": 0.41}}, "ground_state": {"method": "r²SCAN+rVV10", "program": "our DFT code", "energy_above_hull_meV_per_atom": 16, "magnetic_order": "ferromagnetic"}, "notes_on_the_results": {"notes": ["Part of Tl 6p lies far down, among the s bands, which pull its lower mark down to −13.2 eV, and can pull its centre too, which comes out at −5.42 eV, so neither is given as a value.", "Part of Hf 5d lies far down, among the s bands, which pull its lower mark down to −11.2 eV, and can pull its centre too, which comes out at −3.79 eV, so neither is given as a value.", "Within 1.5 eV of the Fermi level the density of states, per eV and atom and averaged over about 0.1 eV, is highest (0.61) at the lower end of that range. Unaveraged, it is under 0.002, as in a gap or a very light band, from about +0.53 to +1.18 eV.", "The remaining notes are on the crystal's structure and ground state.", "The ground state's Fermi level lies about 0.6 eV below a gap of about 0.6 eV, with 1 hole between them for every 12 atoms."]}, "run_times": {"this_property": ["Our DFT code, r²SCAN+rVV10 single point with density of states (12 atoms, 245 k-points, 1,296-point k-mesh for the density of states, spin-polarised): 5.6 min on 16 vCPUs (Intel Xeon)."]}}